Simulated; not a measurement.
{"formula": "Cu2HgSnSe2S2", "space_group": "C2", "property": "lattice thermal conductivity", "of": {"temperature_K": 300}, "method": {"name": "the phonons' Boltzmann equation with three-phonon, four-phonon and isotope scattering but none by electrons, and wave-like tunnelling between branches, on forces from r²SCAN", "program": "The DFT code, phono3py 4.13 and FourPhonon 1.3, with our own scripts for the force constants", "known_error": "In our test of r²SCAN near 300 K on 7 crystals with such strongly damped phonons, it was typically a factor of 1.4 from the measured value, and mostly too low. None of those was a metal or a magnet, or held hydrogen."}, "notes": ["Se and S are ordered here on sites with like surroundings, over which a real sample may mix them at random. The conductivity is the ordered model's. Scattering by disorder is left out, so the disordered alloy's may be several times lower, above all where it mixes unlike masses.", "The conductivity is a mean over directions, for the perfect lattice as it is at 0 K, whether or not that survives to this temperature.", "The force constants were fitted to the forces in 178 randomly displaced supercells, without the long-range forces of Born charges, which need a gap.", "In r²SCAN the crystal has no gap, or one of under 0.1 eV. Heat that electrons carry, which is most of a good metal's, is left out, and so is their scattering of phonons. In our test, InAs, InSb and black phosphorus, whose calculated gaps are under 0.1 eV, came within 13% of their measured conductivities. Cu, TiC and θ-TaN came within 15% of the lattice's part in published calculations that have that scattering, but W was 4 times as high. Al was about 2 to 3.5 times as high as published even without it. TiN, HfN, TaC and NbC, which were checked for their high values, were 4 to 9 times as high as published lattice parts.", "The strongest bonds set the cubic forces' share, which says little of a loosely held atom.", "The carriers' medians are weighted by the heat that each mode carries, and that of the free path needn't be the product of the other two. These medians follow whichever modes still carry the heat, so more scattering can raise them.", "Branches are counted from the lowest at each wavevector.", "The phonons' mesh has 1,210 wavevectors, and a listed mode's share of the heat is that of all its equivalent wavevectors together. The modes nearest Γ also stand for the longer waves that the mesh misses, so their shares, and those of the lowest frequencies, depend on the mesh. The four-phonon rates are sampled at random, so the lifetime and share of a mode that is scattered mostly that way can be far off.", "Tunnelling between branches is in the conductivity, and is left out of the shares of the heat and of the medians.", "The grains' walls are taken to scatter every phonon. The values by axis within one grain have the bulk crystal's tunnelling.", "The heat capacity and the diffusivity too are the vibrations' alone.", "The supercells' electrons are smeared by 0.2 eV, which weakens any anomaly that comes from the Fermi surface.", "Wavevectors q are in the reciprocal axes of the conventional cell.", "The values leave out spin–orbit coupling.", "The remaining notes are on the crystal's structure and ground state.", "r²SCAN puts Cu's and Ag's filled d levels too high, so such a compound's gap is typically 0.6 to 1.1 eV too narrow, and can close."], "caution": "Some of these results are doubtful; see the notes after them.", "values": {"conductivity_W_per_m_K": 1.7, "conductivity_by_axis_W_per_m_K": {"a": 1.6, "b": 1.6, "c": 1.9}, "principal_conductivities_W_per_m_K": [1.5, 1.6, 1.9], "isotopically_pure_conductivity_W_per_m_K": 1.7, "conductivity_in_100_nm_grains_W_per_m_K": 0.94, "conductivity_by_axis_within_one_100_nm_grain_W_per_m_K": {"a": 0.85, "b": 1.0, "c": 1.1}, "frequency_below_which_heat_is_carried_in_100_nm_grains_cm-1": {"50%": 31, "90%": 86}, "percent_of_heat_by_the_lowest_three_branches_in_100_nm_grains": 63, "lattice_thermal_diffusivity_mm2_per_s": 0.98, "isochoric_heat_capacity_MJ_per_m3_K": 1.7, "heat_carriers": {"median_free_path_nm": 74, "median_speed_km_per_s": 1.9, "median_lifetime_ps": 42, "percent_of_heat_capacity_that_carries_half_the_heat": 0.25}, "frequency_below_which_heat_is_carried_cm-1": {"50%": 21, "90%": 71}, "percent_of_heat_by_frequency_cm-1": {"0 to 20": 43, "20 to 30": 27, "30 to 40": 8, "40 to 50": 2, "50 to 60": 5, "60 to 70": 4, "70 to 80": 4, "80 to 90": 3, "over 90": 4}, "percent_of_heat_by_branch": {"1": 35, "2": 27, "3": 17, "4": 3, "5": 3, "6": 3, "7 to 24": 12}, "modes_that_carry_the_most_heat": [{"branch": 1, "at": "q = (0, 0, 1/11)", "equivalent_wavevectors": 2, "frequency_cm-1": 10, "speed_km_per_s": 2.1, "lifetime_ps": 270, "percent_of_heat": 4.9}, {"branch": 3, "at": "q = (1/5, 0, 0)", "equivalent_wavevectors": 2, "frequency_cm-1": 22, "speed_km_per_s": 3.5, "lifetime_ps": 76, "percent_of_heat": 4.0}, {"branch": 3, "at": "q = (0, 1/11, 0)", "equivalent_wavevectors": 2, "frequency_cm-1": 19, "speed_km_per_s": 3.5, "lifetime_ps": 67, "percent_of_heat": 3.4}, {"branch": 1, "at": "q = (1/5, 0, −1/11)", "equivalent_wavevectors": 2, "frequency_cm-1": 10, "speed_km_per_s": 1.9, "lifetime_ps": 180, "percent_of_heat": 3.1}, {"branch": 2, "at": "q = (0, 1/11, 0)", "equivalent_wavevectors": 2, "frequency_cm-1": 13, "speed_km_per_s": 2.2, "lifetime_ps": 140, "percent_of_heat": 2.9}, {"branch": 2, "at": "q = (1/5, 0, 0)", "equivalent_wavevectors": 2, "frequency_cm-1": 13, "speed_km_per_s": 2.0, "lifetime_ps": 160, "percent_of_heat": 2.7}, {"branch": 2, "at": "q = (1/5, 1/11, −1/11)", "equivalent_wavevectors": 4, "frequency_cm-1": 15, "speed_km_per_s": 2.0, "lifetime_ps": 91, "percent_of_heat": 2.7}, {"branch": 3, "at": "q = (0, 0, 1/11)", "equivalent_wavevectors": 2, "frequency_cm-1": 23, "speed_km_per_s": 3.6, "lifetime_ps": 42, "percent_of_heat": 2.4}], "heat_capacity_weighted_anharmonic_linewidth_percent_of_frequency": 4.1, "cubic_forces_at_classical_thermal_displacements_percent_of_harmonic": 24, "four_phonon_percent_of_heat_carrying_phonons_scattering": 24, "tunnelling_percent_of_conductivity": 5}, "structure": {"cell": {"a": 12.547, "b": 5.716, "c": 5.73, "beta": 116.69}, "sites": [["Cu", "4c", 0.2502, 0, 0.2793], ["Hg", "2a", 0, 0.4961, 0], ["Sn", "2b", 0, 0.0124, 0.5], ["Se", "4c", 0.1445, 0.7621, 0.8853], ["S", "4c", 0.1389, 0.2444, 0.3974]], "relaxed_in": "r²SCAN", "starting_structure": "a calculated one from the Open Quantum Materials Database"}, "ground_state": {"method": "r²SCAN", "program": "dft", "energy_above_hull_meV_per_atom": 20, "magnetic_order": "none"}, "notes_on_the_results": {"notes": ["The direction of the lowest principal value lies 5° from the normal to b and c.", "The conductivity would be 35% higher without four-phonon scattering, and 1% lower in the relaxation-time approximation.", "Our own correction for the longest sound waves, which phono3py's mesh samples poorly, gives 18% of the conductivity.", "Tunnelling isn't calculated again for the mean values without four-phonon scattering, with one isotope of each element and in grains, but is held at 0.08 W/(m K).", "By the fitted force constants, the lowest optical mode at Γ is 40 cm⁻¹, moving the atoms mostly along c, with 50% of its kinetic energy on Hg, 29% on Cu and 16% on Se; and the lowest mode of the waves that double the cell, at the zone-boundary point q = (1, 0, 0), is 30 cm⁻¹, moving the atoms mostly along b, with 74% of its kinetic energy on Hg and 10% on Se. Under 40 cm⁻¹ the fit can be off by tens of cm⁻¹, and can hide a weak instability.", "At 300 K its phonons are strongly damped. Heat then also shifts their frequencies, which is left out, and can change the value by a third or more.", "A separate calculation of its harmonic spectrum, by frozen waves, found no imaginary mode at its own wavevectors."]}, "run_times": {"this_property": ["Drawing of randomly displaced supercells: 2 s on 4 vCPUs (AMD EPYC).", "r²SCAN single point, 182 runs: from 15 s (24 atoms, 32 k-points) to 76 s (40 atoms, 60 k-points) on 16 vCPUs, summing to 91 min.", "phono3py and FourPhonon, phonon Boltzmann transport with three-phonon scattering and randomly sampled four-phonon processes, after a fit of force constants to given forces (8 atoms, 1,210 three-phonon q-points): 4.3 min on 16 vCPUs (AMD EPYC).", "Together these used 25 vCPU-hours."]}}